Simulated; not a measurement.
{"formula": "Pb4FeSb6S14", "space_group": "P2_1/c", "property": "relaxed structure and ground state", "method": {"name": "PBE", "program": "dft", "in_general": "The crystal is relaxed with density functional theory in a plane-wave PAW code, using PBE, a GGA functional, with spin. DFT starts from a learned potential's guess (PET-MAD or PET-OMat) where that lies near the starting structure, and from the starting structure too where the guess goes far. A few collinear magnetic orders are tried wherever a moment survives, and the relaxation keeps the starting symmetry unless such an order lowers it. All this is at 0 K, for perfectly ordered crystals, without zero-point energy, spin–orbit coupling, a Hubbard U or long-range dispersion forces.", "caveats": ["Spin–orbit coupling, which is left out, may narrow or close this gap. In our tests on 186 insulators with lead, pooled over methods from PBE and r²SCAN to hybrids and G₀W₀, it took 0.3 eV off the gap in the median, and up to 1.4."]}, "values": {"volume_Å3_per_atom": 25.28, "density_g_per_cm3": 5.42, "formation_energy_eV_per_atom": -0.343, "band_gap_eV": 0.33, "least_direct_gap_eV": 0.33, "magnetic_order": "antiferromagnetic", "net_spin_moment_μB_per_formula_unit": 0.0, "largest_atomic_spin_moment_μB": 3.12}, "structure": {"cell": {"a": 4.06, "b": 19.496, "c": 15.989, "beta": 93.13}, "sites": [["Pb", "4e", 0.0487, 0.1383, 0.1829], ["Pb", "4e", 0.0837, 0.2457, 0.4242], ["Fe", "2a", 0, 0, 0], ["Sb", "4e", 0.3385, 0.6606, 0.8751], ["Sb", "4e", 0.3569, 0.5563, 0.105], ["Sb", "4e", 0.4083, 0.0587, 0.8158], ["S", "4e", 0.0091, 0.5985, 0.5835], ["S", "4e", 0.0383, 0.0082, 0.2857], ["S", "4e", 0.0827, 0.1065, 0.4991], ["S", "4e", 0.1385, 0.2013, 0.7184], ["S", "4e", 0.3895, 0.7291, 0.4513], ["S", "4e", 0.4267, 0.6643, 0.1855], ["S", "4e", 0.4756, 0.544, 0.4085]], "relaxed_in": "PBE", "starting_structure": "a measured one from the Crystallography Open Database", "before_relaxation": {"space_group": "P2_1/c", "cell": {"a": 4.024, "b": 19.074, "c": 15.737, "beta": 91.89}, "sites": [["Pb", "4e", 0.0362, 0.1406, 0.1823], ["Pb", "4e", 0.0585, 0.2398, 0.4253], ["Fe", "2a", 0, 0, 0], ["Sb", "4e", 0.3814, 0.6591, 0.87], ["Sb", "4e", 0.3819, 0.5488, 0.1042], ["Sb", "4e", 0.4109, 0.0633, 0.8198], ["S", "4e", 0.0126, 0.6063, 0.5812], ["S", "4e", 0.031, 0.0038, 0.2859], ["S", "4e", 0.0452, 0.1021, 0.503], ["S", "4e", 0.077, 0.2036, 0.7243], ["S", "4e", 0.4301, 0.7309, 0.4479], ["S", "4e", 0.4492, 0.6591, 0.1826], ["S", "4e", 0.4767, 0.5437, 0.4042]]}}, "measured": ["Measured at an unlisted temperature: a = 4.024 Å, b = 19.074 Å, c = 15.737 Å and β = 91.89° (Léone et al., Solid State Sciences, 2003; COD 9012800). The relaxed volume is 4.7% larger. In the measured cell, the relaxed fractional coordinates put every atom within 0.28 Å of its measured place."], "notes_on_the_results": {"notes": ["Relaxed Pb₄FeSb₆S₁₄: space group P2_1/c, 50 atoms in the primitive cell, 25.28 Å³ per atom, 5.42 g/cm³", "Neighbours: Pb1 has 7 S at 2.96 to 3.24 Å [1 more S at 3.67 Å]. Pb2 has 6 S at 2.88 to 3.15 Å [1 more S at 3.47 Å]. Fe has 6 S (2 at 2.34, 2 at 2.63 and 2 at 2.66 Å, the nearest two 180° apart) [FeS₆ octahedron, uneven bonds, angles 80 to 100°]. Sb1 and Sb3 have 5 S at 2.47 to 3.19 Å [more S from 3.34 Å]. Sb2 has 5 S (3 at 2.48 to 2.61 and 2 at 3.05 to 3.08 Å). S1 has 1 Fe at 2.34 Å, 2 Sb at 2.52 and 2.89 Å and 1 Pb at 3.06 Å. S2 has 4 Sb (2 at 2.61 to 2.70 and 2 at 3.08 to 3.13 Å) and 1 Pb at 3.02 Å. S3 has 4 Sb (1 at 2.57 and 3 at 2.91 to 3.19 Å) and 1 Pb at 2.97 Å. S4 has 2 Sb at 2.51 and 2.78 Å (100° apart) and 1 Pb at 3.20 Å. S5 has 1 Sb at 2.47 Å and 3 Pb (2 at 2.88 and 1 at 3.24 Å). S6 has 1 Sb at 2.48 Å and 4 Pb at 2.96 to 3.15 Å. S7 has 1 Sb at 2.50 Å, 2 Fe at 2.63 and 2.66 Å and 2 Pb at 3.09 and 3.12 Å. The shortest Fe–Sb distance is 3.64 Å, Sb–Sb 3.83 Å and Pb–Fe 3.97 Å.", "DFT ends in this structure both from the starting structure and from a learned potential's guess.", "Formation energy: −0.343 eV per atom, from fcc Pb (space group Fm-3m), ferromagnetic bcc Fe (space group Im-3m), rhombohedral Sb (space group R-3m) and orthorhombic S₈ (space group Fddd).", "Magnetism: antiferromagnetic, with no net moment. Spins are opposed in all of the Fe–Fe pairs at 4.06 Å. The spins form (1 0 −1) layers 2.0 Å apart, two up and two down. The moments within atomic spheres, whose radii are about 0.4 of each atom's shortest bond and so grow with it, are Fe ±3.12 μB.", "This is the lowest state found from seven collinear starts. On the structure relaxed from parallel spins, rougher runs with fewer k-points give the states these energies in meV per Fe, by the share of Fe–Fe pairs that are opposed: this order (all at 4.08 Å and half at 12.62 Å), −3.1; none at 4.08 Å and all at 12.62 Å, −1.6; all at 4.08 Å and none at 12.62 Å, −1.3; none at 4.08 Å and half at 12.62 Å, −1.0; parallel, 0. With each relaxed and with the full k-points, this state lies 39 meV per Fe below parallel spins. The list leaves out further states, from −1.0 up.", "This order ends lower than in the list, after a relaxation that shifts atoms by up to 0.10 Å.", "Band gap (PBE): 0.33 eV, direct. That is in the zone of the magnetic cell, which is twice as large as the crystal's primitive cell and folds its bands. Spin–orbit coupling, which is left out, may narrow or close this gap. In our tests on 186 insulators with lead, pooled over methods from PBE and r²SCAN to hybrids and G₀W₀, it took 0.3 eV off the gap in the median, and up to 1.4."]}, "run_times": {"this_calculation": ["The learned potential PET-OMat, first guess at the structure, which DFT may not use (50 atoms): 16 s on 4 vCPUs (AMD EPYC).", "PBE single point, 13 runs (spin-polarised): from 20 s (50 atoms, 10 k-points, light settings) to 2.8 min (100 atoms, 6 k-points, light settings) on 16 vCPUs, summing to 13 min.", "PBE single point (50 atoms, 10 k-points, light settings): 83 s on 4 vCPUs (Intel Xeon).", "PBE relaxation, 6 runs (spin-polarised): from 39 s (50 atoms, 8 k-points, 8 steps) to 5.3 min (100 atoms, 8 k-points, 9 steps) on 16 vCPUs, summing to 15 min.", "PBE relaxation (100 atoms, 20 k-points, spin-polarised, 2 steps): 44 min on 16 vCPUs (Intel Xeon).", "PBE single point with band energies, 3 runs (100 atoms, 20 k-points, spin-polarised): from 7.3 min (bands at 14 k-points) to 19 min (bands at 78 k-points) on 16 vCPUs (Intel Xeon), summing to 41 min.", "Together these used 30 vCPU-hours."]}}